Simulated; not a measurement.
{"material": "amorphous SiO₂/largely crystalline HfO₂ with an oxide layer of 50% B and 50% Zr", "family": "dipole layers between amorphous silica and largely crystalline hafnia", "design": {"dopant": "B", "codopant": "Zr", "share": 50}, "added_cations_1e14_per_cm2": {"B": 3.63, "Zr": 3.63}, "method": "Learned potentials made this structure. NEP89 quenched the two films, and PET-MAD relaxed them, and then, with every mass set to 25 u, melted the middle of the stack at 5000 K, held it at 3200 K for 4.5 ps, cooled it to 1400 K in 9 ps and then to 100 K, and relaxed it. r²SCAN at 500 eV (PAW, Γ point, dipole correction) then relaxed it for up to 12 steps, towards 0.12 eV/Å. Atoms tagged 0 stayed where the potentials put them, and those tagged 2 moved as one body. The undoped stacks' and crystalline oxides' values were calculated beforehand in the DFT code, with the same PAW files. A threshold shift is the vacuum step of a blank, which is the same stack with a layer of HfO₂, less this stack's.", "check_against_measurements": "This method missed its check: for six elements, differences between mean shifts were 0.32 V off, where 0.25 was allowed and predicting no change gives 0.44. That supports a large change's direction, and not its size. The other quantities are unchecked. No measured shift was compared for B. No measured shift was compared for Zr.", "limits": "There is no silicon channel, gate metal or fixed charge, and the layer was put at the interface by hand. The potentials have no explicit long-range electrostatics. PET-MAD's energies favour large dipoles more than r²SCAN's do, so it probably exaggerates differences between layers. The slab's free faces can set its gap. The melt's height is fixed by an assumed volume for each oxide, which the added thickness mostly repeats.", "note": "This is one small glass. Its step scatters from glass to glass by 0.6 to 1.2 V, depending on the layer, so only the mean of many is a prediction. A state's shares are as the DFT code divides it among the atoms, and another division would give other shares.", "zero_of_the_shifts": "The blank only adds HfO₂ to HfO₂, which should shift nothing, yet its vacuum step lies 0.26 ± 0.05 V from that of the stack with no layer, for an unknown cause. So the zero of these shifts is unsure by about that much, and those from the blank were mostly more negative than the measured ones. This layer's mean shift is negative from the blank and positive from the stack with no layer, so the calculation doesn't show which way it moves a threshold.", "threshold_shift_of_all_cells_V": {"mean": -0.126, "standard_error": 0.064, "cells": 127, "mean_from_the_stack_with_no_layer": 0.138}, "r2SCAN": {"vacuum_step_hafnia_less_silica_eV": -0.54, "slab_gap_eV": 4.351, "highest_filled_state_shares": {"O": 0.95, "Si": 0.0, "Hf": 0.04, "B": 0.0, "Zr": 0.0}, "lowest_empty_state_shares": {"O": 0.31, "Si": 0.01, "Hf": 0.1, "B": 0.01, "Zr": 0.57}, "threshold_shift_V": -0.227, "largest_force_left_eV_per_angstrom": 0.296, "dopants": {"B": {"effective_coordination_number": 2.96, "oxygen_bond_angstrom": 1.367, "share_of_its_oxygens_on_Si": 0.4, "share_of_its_oxygens_on_Hf": 0.3}, "Zr": {"effective_coordination_number": 4.73, "oxygen_bond_angstrom": 2.059, "share_of_its_oxygens_on_Si": 0.11, "share_of_its_oxygens_on_Hf": 0.84}}, "Si_O_Si_bridges": 45, "oxygens_on_one_Si": 6, "O_O_bonds": 0}, "structure_from_the_learned_potentials": {"cell_angstrom": [10.5, 10.5, 29.0], "elements": "O Si Si O O Si Si O O Si O O O O O O Si Si O O O O O Si O O O O O Si O O Si Si Si O O O O O Si O Si O O Si O Si O O O O O O Si Si Si O Si O Si O O O O O Si Si Si O O O O O Hf O O O O O Hf O Hf O Hf O O O O Hf O O O O O Hf O Hf Hf O Hf O O Hf Hf O O O O Hf O O Hf O O Hf Hf O Hf Hf O Hf Hf O O O Hf O O O O Hf O Hf O O Hf Hf O O O O O O O B B O O O B O O Zr O Zr O B Zr O Zr O O O O O", "tags": "1000100101101101111100110000111110100111001011001001100111001011001001112222122121212212112222211222212112121122122112121111112121122112221111111111111111111111111111", "positions_angstrom": [[0.026, 3.17, 13.046], [0.858, 0.258, 6.595], [0.683, 7.931, 6.247], [0.767, 7.976, 7.878], [7.619, 1.167, 12.977], [5.648, 7.048, 6.502], [1.409, 3.101, 6.66], [3.634, 6.536, 12.998], [6.904, 7.275, 5.45], [3.431, 1.844, 12.021], [8.38, 8.765, 12.07], [8.52, 2.298, 8.123], [5.012, 1.833, 12.381], [5.927, 10.029, 11.927], [2.857, 6.079, 7.967], [0.091, 9.912, 12.026], [2.815, 6.186, 14.386], [6.406, 1.091, 11.904], [0.576, 5.548, 9.109], [1.89, 9.323, 10.222], [10.346, 3.455, 6.402], [1.143, 9.414, 5.713], [2.7, 2.966, 12.946], [9.675, 8.911, 11.1], [4.306, 6.373, 5.846], [8.108, 4.556, 6.901], [7.948, 8.412, 7.534], [8.141, 2.042, 5.65], [10.1, 7.376, 10.809], [7.724, 2.62, 9.569], [9.844, 4.971, 11.309], [0.852, 2.78, 10.661], [3.14, 7.452, 11.783], [8.178, 8.204, 5.914], [5.756, 8.796, 10.924], [1.36, 10.481, 8.118], [1.685, 6.778, 5.719], [3.285, 1.986, 10.388], [6.311, 9.333, 9.514], [2.187, 7.431, 15.238], [8.206, 0.493, 6.203], [6.148, 6.028, 7.65], [10.111, 3.395, 11.474], [6.993, 0.261, 7.298], [1.61, 5.174, 13.933], [1.7, 9.771, 11.786], [1.627, 2.932, 8.247], [8.802, 3.104, 6.726], [9.874, 9.499, 9.59], [5.395, 8.51, 7.231], [6.852, 3.969, 9.152], [8.811, 2.758, 10.774], [2.352, 6.732, 10.588], [9.749, 0.4, 6.717], [2.838, 5.842, 6.373], [2.166, 2.961, 9.759], [9.826, 5.975, 10.053], [4.248, 8.301, 10.975], [6.639, 9.308, 7.966], [1.596, 1.596, 6.027], [1.446, 3.569, 13.801], [2.412, 4.269, 6.087], [2.135, 8.447, 12.576], [6.736, 1.561, 10.341], [9.667, 7.594, 5.724], [8.064, 9.692, 5.208], [2.173, 5.724, 9.374], [0.899, 9.18, 8.968], [7.376, 5.182, 8.218], [8.481, 5.979, 9.142], [1.381, 2.993, 15.308], [2.866, 4.394, 9.934], [4.66, 6.494, 21.98], [4.33, 8.243, 23.791], [3.181, 9.994, 23.365], [7.138, 4.744, 23.745], [1.266, 3.736, 17.646], [9.583, 8.246, 23.788], [7.181, 9.997, 21.786], [5.728, 4.892, 16.589], [0.517, 1.244, 22.259], [0.892, 6.528, 18.265], [5.774, 4.743, 22.267], [8.575, 8.196, 20.035], [3.184, 2.993, 23.363], [1.886, 4.749, 23.741], [7.08, 9.601, 15.14], [7.187, 6.488, 21.784], [6.425, 6.994, 18.129], [7.322, 9.832, 19.689], [4.657, 2.994, 21.972], [4.656, 9.996, 21.981], [9.908, 6.497, 21.975], [1.885, 1.244, 23.731], [9.582, 4.749, 23.792], [2.026, 10.071, 19.61], [5.964, 5.015, 20.089], [8.437, 6.494, 23.368], [5.772, 1.246, 22.27], [9.58, 1.24, 23.787], [8.436, 2.995, 23.373], [0.745, 9.647, 17.937], [1.932, 2.998, 21.779], [2.213, 2.949, 19.542], [4.881, 4.679, 18.395], [7.187, 2.994, 21.787], [6.205, 1.16, 20.149], [9.908, 2.998, 21.983], [0.854, 1.266, 20.042], [9.772, 0.887, 17.672], [9.902, 9.994, 21.97], [7.141, 8.244, 23.737], [10.097, 4.783, 18.479], [1.932, 9.991, 21.778], [1.936, 6.493, 21.779], [7.783, 2.749, 19.698], [7.467, 6.428, 19.74], [4.326, 1.248, 23.791], [4.714, 8.22, 18.363], [3.184, 6.493, 23.366], [3.744, 3.034, 18.116], [4.902, 10.02, 15.699], [2.321, 6.46, 19.684], [3.207, 10.1, 14.739], [0.752, 4.629, 20.098], [5.168, 1.293, 16.362], [0.523, 4.748, 22.264], [3.262, 4.66, 19.925], [1.889, 8.246, 23.735], [1.143, 1.477, 17.081], [0.772, 8.309, 20.199], [8.435, 9.993, 23.367], [7.138, 1.248, 23.746], [10.053, 8.079, 18.633], [6.343, 3.014, 18.411], [4.328, 4.74, 23.786], [0.521, 8.247, 22.26], [5.77, 8.245, 22.267], [5.939, 8.258, 20.176], [3.452, 9.616, 17.325], [8.56, 4.673, 19.871], [8.647, 0.864, 19.426], [6.091, 5.662, 14.336], [6.002, 9.934, 18.138], [10.453, 9.781, 15.048], [1.294, 2.759, 16.643], [5.264, 5.309, 15.414], [8.638, 9.328, 17.679], [8.007, 6.619, 15.409], [3.221, 8.372, 19.758], [7.314, 6.249, 14.296], [6.563, 7.459, 11.377], [5.318, 8.114, 16.272], [8.654, 0.146, 14.459], [3.894, 5.358, 15.251], [1.781, 9.307, 15.791], [7.914, 6.634, 13.107], [7.624, 7.576, 12.203], [7.338, 8.016, 16.579], [8.79, 1.262, 16.021], [5.031, 1.426, 18.323], [3.368, 1.079, 19.587], [2.578, 0.49, 12.274], [9.323, 2.898, 18.215], [3.785, 6.42, 18.212], [8.899, 6.459, 18.071]]}, "structure_after_r2SCAN": {"cell_angstrom": [10.5, 10.5, 29.0], "elements": "O Si Si O O Si Si O O Si O O O O O O Si Si O O O O O Si O O O O O Si O O Si Si Si O O O O O Si O Si O O Si O Si O O O O O O Si Si Si O Si O Si O O O O O Si Si Si O O O O O Hf O O O O O Hf O Hf O Hf O O O O Hf O O O O O Hf O Hf Hf O Hf O O Hf Hf O O O O Hf O O Hf O O Hf Hf O Hf Hf O Hf Hf O O O Hf O O O O Hf O Hf O O Hf Hf O O O O O O O B B O O O B O O Zr O Zr O B Zr O Zr O O O O O", "tags": "1000100101101101111100110000111110100111001011001001100111001011001001112222122121212212112222211222212112121122122112121111112121122112221111111111111111111111111111", "positions_angstrom": [[0.09, 3.067, 12.961], [0.858, 0.258, 6.595], [0.683, 7.931, 6.247], [0.767, 7.976, 7.878], [7.751, 0.937, 12.808], [5.648, 7.048, 6.502], [1.409, 3.101, 6.66], [3.647, 6.36, 12.797], [6.904, 7.275, 5.45], [3.501, 1.74, 11.907], [8.297, 8.641, 11.814], [8.52, 2.298, 8.123], [5.074, 1.757, 12.278], [5.887, 9.948, 11.905], [2.857, 6.079, 7.967], [0.018, 9.794, 12.069], [3.076, 5.856, 14.258], [6.463, 0.98, 11.836], [0.56, 5.508, 8.962], [1.832, 9.332, 10.26], [10.346, 3.455, 6.402], [1.143, 9.414, 5.713], [2.785, 2.97, 12.67], [9.662, 8.83, 10.996], [4.306, 6.373, 5.846], [8.108, 4.556, 6.901], [7.948, 8.412, 7.534], [8.141, 2.042, 5.65], [10.17, 7.338, 10.699], [7.713, 2.612, 9.558], [10.066, 4.907, 11.221], [0.816, 2.559, 10.582], [3.09, 7.382, 11.717], [8.178, 8.204, 5.914], [5.674, 8.739, 10.893], [1.36, 10.481, 8.118], [1.685, 6.778, 5.719], [3.306, 1.86, 10.279], [6.304, 9.272, 9.51], [2.596, 7.102, 15.171], [8.206, 0.493, 6.203], [6.148, 6.028, 7.65], [10.157, 3.315, 11.409], [6.993, 0.261, 7.298], [1.743, 4.931, 14.012], [1.668, 9.717, 11.83], [1.627, 2.932, 8.247], [8.802, 3.104, 6.726], [9.869, 9.522, 9.554], [5.395, 8.51, 7.231], [6.852, 3.969, 9.152], [8.77, 2.812, 10.775], [2.268, 6.723, 10.513], [9.749, 0.4, 6.717], [2.838, 5.842, 6.373], [2.158, 2.867, 9.749], [9.875, 5.918, 9.986], [4.147, 8.302, 10.91], [6.639, 9.308, 7.966], [1.596, 1.596, 6.027], [1.554, 3.37, 13.655], [2.412, 4.269, 6.087], [2.101, 8.363, 12.581], [6.771, 1.482, 10.274], [9.667, 7.594, 5.724], [8.064, 9.692, 5.208], [2.138, 5.664, 9.338], [0.899, 9.18, 8.968], [7.376, 5.182, 8.218], [8.473, 5.958, 9.168], [1.604, 2.45, 14.969], [2.773, 4.337, 9.983], [5.525, 5.702, 21.46], [5.195, 7.452, 23.271], [4.046, 9.202, 22.845], [8.003, 3.952, 23.224], [2.103, 2.894, 17.27], [10.448, 7.455, 23.268], [8.046, 9.206, 21.265], [6.152, 4.14, 15.945], [1.382, 0.452, 21.738], [1.682, 5.709, 17.746], [6.639, 3.951, 21.746], [9.404, 7.406, 19.478], [4.049, 2.202, 22.842], [2.751, 3.958, 23.221], [7.703, 8.888, 14.625], [8.052, 5.696, 21.263], [7.182, 6.172, 17.588], [8.161, 9.045, 19.165], [5.522, 2.202, 21.452], [5.521, 9.205, 21.46], [10.773, 5.706, 21.455], [2.75, 0.452, 23.211], [10.447, 3.958, 23.271], [2.854, 9.31, 19.102], [6.796, 4.24, 19.562], [9.302, 5.702, 22.848], [6.637, 0.454, 21.749], [10.445, 0.448, 23.266], [9.3, 2.203, 22.853], [1.499, 8.928, 17.471], [2.797, 2.206, 21.258], [3.065, 2.148, 19.096], [5.656, 3.9, 17.882], [8.052, 2.203, 21.266], [7.072, 0.38, 19.61], [10.773, 2.206, 21.462], [1.718, 0.501, 19.569], [10.419, 0.073, 16.933], [10.766, 9.202, 21.45], [8.006, 7.452, 23.216], [10.899, 3.992, 17.992], [2.797, 9.199, 21.258], [2.801, 5.702, 21.258], [8.614, 1.954, 19.129], [8.272, 5.636, 19.201], [5.191, 0.457, 23.27], [5.489, 7.455, 17.897], [4.049, 5.701, 22.846], [4.563, 2.227, 17.633], [5.582, 9.309, 15.254], [3.108, 5.673, 19.169], [3.892, 9.577, 14.325], [1.589, 3.867, 19.605], [6.019, 0.551, 15.876], [1.388, 3.956, 21.744], [4.104, 3.89, 19.41], [2.754, 7.454, 23.215], [1.925, 0.682, 16.48], [1.586, 7.499, 19.654], [9.3, 9.202, 22.847], [8.003, 0.456, 23.226], [10.867, 7.279, 18.077], [7.157, 2.269, 17.875], [5.193, 3.948, 23.265], [1.386, 7.456, 21.74], [6.635, 7.454, 21.746], [6.781, 7.457, 19.644], [4.229, 9.043, 16.948], [9.388, 3.871, 19.363], [9.474, 0.052, 18.786], [6.382, 5.144, 13.767], [6.83, 9.119, 17.617], [10.915, 9.591, 14.94], [1.939, 2.024, 16.223], [5.622, 4.734, 14.884], [9.414, 8.504, 17.097], [8.433, 5.824, 14.836], [4.025, 7.6, 19.277], [7.615, 5.706, 13.759], [6.393, 7.365, 11.369], [5.986, 7.383, 15.799], [9.009, -0.237, 14.025], [4.251, 4.927, 14.842], [2.38, 9.065, 15.459], [8.119, 6.382, 12.634], [7.598, 7.413, 11.965], [8.023, 7.268, 16.075], [9.03, 0.7, 15.665], [5.843, 0.643, 17.834], [4.219, 0.302, 19.148], [2.549, 0.453, 12.29], [10.136, 2.118, 17.636], [4.57, 5.663, 17.732], [9.684, 5.652, 17.536]]}, "run_times": ["melt and quench of 2 cells with the learned potential PET-MAD, 64 runs (166 atoms): 2,030 to 6,661 s each on 4 vCPUs (AMD EPYC, Intel Xeon).", "r²SCAN relaxation, 127 runs (166 atoms): 93 to 760 s each on 16 vCPUs (AMD EPYC, Intel Xeon).", "HSE06 single point, 4 runs (166 atoms): 392 to 608 s each on 16 vCPUs (AMD EPYC)."]}